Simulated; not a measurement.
{"material": "amorphous SiO₂/largely crystalline HfO₂ with an oxide layer of 75% Tb and 25% Mg", "family": "dipole layers between amorphous silica and largely crystalline hafnia", "design": {"dopant": "Tb", "codopant": "Mg", "share": 25}, "added_cations_1e14_per_cm2": {"Mg": 1.81, "Tb": 5.44}, "method": "Learned potentials made this structure. NEP89 quenched the two films, and PET-MAD relaxed them, and then, with every mass set to 25 u, melted the middle of the stack at 5000 K, held it at 3200 K for 4.5 ps, cooled it to 1400 K in 9 ps and then to 100 K, and relaxed it. r²SCAN in our DFT code at 500 eV (PAW, Γ point, dipole correction) then relaxed it for up to 12 steps, towards 0.12 eV/Å. Atoms tagged 0 stayed where the potentials put them, and those tagged 2 moved as one body. The undoped stacks' and crystalline oxides' values were calculated beforehand in our DFT code, with the same PAW files. A threshold shift is the vacuum step of a blank, which is the same stack with a layer of HfO₂, less this stack's. The learned potential is poor for open 4f shells, so it melted Y in place of Tb, and only the DFT relaxation tells the two apart. There Tb is trivalent, with its 4f electrons held in the core, so their levels are left out of the gap.", "check_against_measurements": "This method missed its check: for six elements, differences between mean shifts were 0.32 V off, where 0.25 was allowed and predicting no change gives 0.44. That supports a large change's direction, and not its size. The other quantities are unchecked. No measured shift was compared for Tb.", "limits": "There is no silicon channel, gate metal or fixed charge, and the layer was put at the interface by hand. The potentials have no explicit long-range electrostatics. PET-MAD's energies favour large dipoles more than r²SCAN's do, so it probably exaggerates differences between layers. The slab's free faces can set its gap. The melt's height is fixed by an assumed volume for each oxide, which the added thickness mostly repeats.", "note": "This is one small glass. Its step scatters from glass to glass by 0.6 to 1.2 V, depending on the layer, so only the mean of many is a prediction. A state's shares are as our DFT code divides it among the atoms, and another division would give other shares.", "caution": "Some of these results are doubtful; see the notes after them.", "zero_of_the_shifts": "The blank only adds HfO₂ to HfO₂, which should shift nothing, yet its vacuum step lies 0.26 ± 0.05 V from that of the stack with no layer, for an unknown cause. So the zero of these shifts is unsure by about that much, and those from the blank were mostly more negative than the measured ones.", "threshold_shift_of_all_cells_V": {"mean": -0.389, "standard_error": 0.071, "cells": 128, "mean_from_the_stack_with_no_layer": -0.124}, "r2SCAN": {"vacuum_step_hafnia_less_silica_eV": -1.489, "slab_gap_eV": 4.033, "highest_filled_state_shares": {"Si": 0.01, "O": 0.95, "Hf": 0.0, "Tb": 0.03, "Mg": 0.01}, "lowest_empty_state_shares": {"Si": 0.0, "O": 0.4, "Hf": 0.6, "Tb": 0.0, "Mg": 0.0}, "threshold_shift_V": 0.241, "largest_force_left_eV_per_angstrom": 0.114, "dopants": {"Mg": {"effective_coordination_number": 4.62, "oxygen_bond_angstrom": 2.057, "share_of_its_oxygens_on_Si": 0.44, "share_of_its_oxygens_on_Hf": 0.44}, "Tb": {"effective_coordination_number": 4.94, "oxygen_bond_angstrom": 2.264, "share_of_its_oxygens_on_Si": 0.52, "share_of_its_oxygens_on_Hf": 0.52}}, "Si_O_Si_bridges": 38, "oxygens_on_one_Si": 19, "O_O_bonds": 0}, "structure_from_the_learned_potentials": {"cell_angstrom": [10.5, 10.5, 29.0], "elements": "Si O O O O O O Si O Si O O Si O Si Si O O O O O O O Si O Si Si Si O Si O O Si O Si O O O Si Si O O O O O O Si Si O O O O O O Si Si O O O O O Si Si O O O O Si O Si O Si Hf O O Hf O O Hf Hf Hf O O Hf O O Hf O O O O O O Hf Hf O O Hf O O O O O O O O Hf O O Hf O O Hf Hf O O Hf O O O O O O Hf O Hf O O O Hf O O O Hf Hf Hf Hf O O O O O Hf Hf O Tb O O Mg O O Tb O O O Tb Mg O Tb O Tb Tb O", "tags": "1110101010101110100110010101011000111110100101100001110011010011010000012111122211122211212122121112111211122212212212112221211112122121212122221111111111111111111", "positions_angstrom": [[9.774, 2.906, 15.364], [2.972, 1.937, 12.157], [1.773, 9.173, 17.959], [4.388, 4.452, 6.171], [10.024, 6.873, 11.347], [7.135, 4.186, 6.104], [3.599, 4.366, 11.271], [8.097, 5.47, 6.479], [9.873, 1.303, 15.345], [2.338, 1.19, 5.915], [6.532, 1.218, 9.887], [5.652, 2.505, 7.548], [4.565, 8.611, 9.109], [7.489, 3.649, 10.128], [0.287, 5.363, 16.39], [0.326, 8.301, 8.54], [7.895, 8.654, 11.166], [5.387, 7.601, 8.148], [7.51, 8.94, 7.082], [8.091, 1.952, 12.035], [3.146, 8.984, 8.726], [2.685, 3.723, 7.883], [7.8, 0.941, 7.672], [0.318, 9.573, 13.619], [9.202, 10.196, 5.526], [6.959, 2.355, 10.991], [0.176, 9.542, 5.858], [2.635, 5.373, 12.096], [9.549, 5.746, 5.778], [3.904, 2.771, 11.106], [8.302, 3.317, 15.865], [5.148, 8.707, 5.887], [6.307, 1.23, 8.32], [0.181, 9.492, 7.472], [1.026, 7.662, 11.256], [7.051, 7.842, 15.403], [9.283, 8.015, 9.093], [2.258, 6.644, 11.123], [7.378, 4.986, 9.22], [5.132, 10.328, 6.143], [7.609, 6.227, 10.252], [1.743, 5.409, 5.943], [5.978, 4.854, 8.385], [3.134, 5.938, 13.519], [0.517, 6.892, 7.75], [3.659, 2.183, 9.605], [6.969, 6.873, 14.063], [0.481, 6.482, 6.176], [0.49, 7.967, 5.39], [2.345, 2.781, 5.458], [3.814, 0.568, 5.598], [5.296, 8.778, 10.533], [1.004, 8.622, 9.981], [9.262, 9.262, 13.878], [2.765, 4.144, 6.313], [6.256, 7.944, 6.818], [1.167, 4.611, 12.235], [6.291, 10.298, 12.508], [8.501, 5.274, 8.055], [5.453, 2.578, 11.674], [6.557, 0.323, 5.48], [7.849, 10.387, 6.411], [6.391, 8.868, 11.778], [0.373, 0.445, 12.761], [1.267, 0.123, 5.286], [1.096, 2.405, 9.729], [5.297, 0.058, 7.769], [2.272, 2.344, 8.628], [1.971, 1.234, 7.499], [5.749, 4.013, 6.994], [7.004, 6.656, 6.199], [8.671, 7.441, 10.447], [9.766, 2.169, 23.279], [4.157, 2.275, 18.309], [1.36, 3.881, 19.974], [5.629, 2.043, 19.597], [9.64, 9.638, 17.58], [3.368, 3.918, 23.706], [1.925, 7.416, 22.184], [4.516, 5.666, 23.272], [10.138, 5.461, 13.367], [4.041, 9.346, 14.208], [4.509, 0.323, 19.879], [9.764, 5.668, 23.288], [5.766, 5.667, 21.687], [5.808, 0.416, 23.653], [0.495, 2.064, 19.445], [1.776, 0.417, 20.083], [8.616, 7.419, 23.714], [8.431, 6.331, 13.579], [8.619, 0.425, 23.714], [4.321, 8.744, 18.321], [8.617, 3.917, 23.709], [4.515, 9.164, 23.278], [0.367, 9.122, 19.478], [0.515, 9.162, 21.702], [9.331, 2.29, 18.284], [0.272, 5.664, 19.602], [4.111, 0.359, 16.627], [0.559, 3.92, 23.652], [6.658, 7.484, 20.095], [4.037, 5.966, 18.862], [1.22, 5.913, 17.631], [3.043, 9.165, 21.89], [9.715, 7.49, 19.233], [7.055, 5.974, 17.993], [2.855, 7.322, 18.042], [8.295, 2.17, 21.89], [0.559, 0.418, 23.652], [7.181, 7.418, 22.181], [1.415, 1.367, 17.776], [3.368, 7.416, 23.705], [9.766, 9.168, 23.289], [5.834, 5.734, 19.508], [8.294, 9.17, 21.903], [3.04, 5.667, 21.889], [8.38, 0.514, 18.42], [0.522, 2.167, 21.697], [6.599, 3.878, 19.887], [7.038, 0.437, 20.057], [0.514, 5.671, 21.701], [3.046, 2.165, 21.896], [5.809, 3.923, 23.653], [7.871, 4.059, 17.667], [3.368, 0.414, 23.709], [5.803, 9.258, 19.575], [9.741, 0.323, 19.883], [6.955, 9.412, 17.904], [0.43, 3.744, 16.212], [7.182, 0.42, 22.186], [1.73, 7.412, 19.97], [8.293, 5.67, 21.899], [5.808, 7.413, 23.648], [5.306, 2.078, 16.428], [7.179, 3.92, 22.181], [3.096, 0.362, 18.368], [4.514, 2.167, 23.285], [9.925, 3.517, 13.81], [5.768, 2.173, 21.702], [6.075, 5.602, 14.382], [0.558, 7.419, 23.662], [5.769, 9.163, 21.695], [1.93, 3.916, 22.18], [1.931, 0.416, 22.182], [6.284, 0.767, 15.113], [0.753, 2.309, 11.834], [9.217, 4.663, 19.175], [0.656, 6.061, 14.95], [0.558, 0.032, 16.441], [1.139, 8.344, 12.731], [6.841, 1.894, 17.95], [8.121, 0.567, 13.769], [9.245, 5.696, 16.701], [6.212, 7.678, 12.849], [4.289, 2.783, 14.882], [4.4, 5.001, 15.306], [2.633, 7.934, 14.386], [3.549, 7.176, 16.132], [4.516, 0.818, 13.557], [1.216, 9.422, 14.962], [8.362, 7.656, 17.336], [5.185, 9.033, 15.991], [5.814, 4.009, 16.882]]}, "structure_after_r2SCAN": {"cell_angstrom": [10.5, 10.5, 29.0], "elements": "Si O O O O O O Si O Si O O Si O Si Si O O O O O O O Si O Si Si Si O Si O O Si O Si O O O Si Si O O O O O O Si Si O O O O O O Si Si O O O O O Si Si O O O O Si O Si O Si Hf O O Hf O O Hf Hf Hf O O Hf O O Hf O O O O O O Hf Hf O O Hf O O O O O O O O Hf O O Hf O O Hf Hf O O Hf O O O O O O Hf O Hf O O O Hf O O O Hf Hf Hf Hf O O O O O Hf Hf O Tb O O Mg O O Tb O O O Tb Mg O Tb O Tb Tb O", "tags": "1110101010101110100110010101011000111110100101100001110011010011010000012111122211122211212122121112111211122212212212112221211112122121212122221111111111111111111", "positions_angstrom": [[9.325, 2.89, 15.117], [2.799, 1.997, 12.046], [1.197, 9.112, 17.786], [4.388, 4.452, 6.171], [9.809, 6.958, 11.297], [7.135, 4.186, 6.104], [3.388, 4.401, 11.167], [8.097, 5.47, 6.479], [9.473, 1.288, 15.08], [2.338, 1.19, 5.915], [6.481, 1.253, 9.886], [5.652, 2.505, 7.548], [4.354, 8.551, 8.936], [7.497, 3.674, 10.166], [-0.225, 5.32, 16.192], [0.326, 8.301, 8.54], [7.583, 8.725, 10.944], [5.387, 7.601, 8.148], [7.51, 8.94, 7.082], [7.882, 1.899, 12.077], [2.952, 8.764, 8.39], [2.685, 3.723, 7.883], [7.8, 0.941, 7.672], [0.099, 9.577, 13.488], [9.202, 10.196, 5.526], [6.838, 2.402, 10.992], [0.176, 9.542, 5.858], [2.349, 5.348, 11.968], [9.549, 5.746, 5.778], [3.783, 2.825, 11.054], [7.819, 3.21, 15.604], [5.148, 8.707, 5.887], [6.307, 1.23, 8.32], [0.181, 9.492, 7.472], [0.844, 7.678, 11.208], [6.658, 7.896, 15.141], [9.245, 8.053, 9.049], [2.025, 6.623, 10.996], [7.369, 4.986, 9.211], [5.132, 10.328, 6.143], [7.506, 6.263, 10.193], [1.743, 5.409, 5.943], [5.978, 4.854, 8.385], [2.776, 5.895, 13.414], [0.517, 6.892, 7.75], [3.638, 2.161, 9.575], [6.585, 6.855, 13.856], [0.481, 6.482, 6.176], [0.49, 7.967, 5.39], [2.345, 2.781, 5.458], [3.814, 0.568, 5.598], [4.927, 8.843, 10.404], [0.928, 8.708, 9.996], [9.014, 9.322, 13.562], [2.765, 4.144, 6.313], [6.256, 7.944, 6.818], [0.882, 4.601, 12.082], [5.92, 10.255, 12.387], [8.501, 5.274, 8.055], [5.331, 2.704, 11.602], [6.557, 0.323, 5.48], [7.849, 10.387, 6.411], [6.078, 8.864, 11.589], [0.46, 0.388, 12.64], [1.267, 0.123, 5.286], [1.051, 2.427, 9.666], [5.297, 0.058, 7.769], [2.272, 2.344, 8.628], [1.971, 1.234, 7.499], [5.749, 4.013, 6.994], [7.004, 6.656, 6.199], [8.494, 7.535, 10.347], [9.102, 2.105, 23.077], [3.579, 2.224, 18.102], [0.752, 3.819, 19.78], [5.042, 1.99, 19.398], [9.065, 9.604, 17.354], [2.704, 3.854, 23.504], [1.262, 7.352, 21.982], [3.853, 5.602, 23.07], [9.782, 5.491, 13.144], [3.638, 9.187, 14.032], [3.915, 0.273, 19.669], [9.1, 5.604, 23.085], [5.102, 5.603, 21.485], [5.144, 0.352, 23.451], [-0.11, 2.012, 19.239], [1.161, 0.358, 19.88], [7.952, 7.355, 23.512], [8.054, 6.299, 13.405], [7.956, 0.361, 23.512], [3.736, 8.697, 18.142], [7.953, 3.853, 23.507], [3.851, 9.1, 23.075], [-0.216, 9.07, 19.283], [-0.148, 9.097, 21.5], [8.738, 2.223, 18.054], [-0.323, 5.607, 19.403], [3.518, 0.284, 16.418], [-0.105, 3.856, 23.45], [6.061, 7.42, 19.89], [3.478, 5.916, 18.698], [0.661, 5.877, 17.456], [2.38, 9.101, 21.688], [9.138, 7.438, 19.031], [6.497, 5.922, 17.761], [2.295, 7.258, 17.871], [7.631, 2.105, 21.688], [-0.104, 0.354, 23.45], [6.517, 7.354, 21.978], [0.845, 1.331, 17.594], [2.704, 7.352, 23.502], [9.103, 9.104, 23.087], [5.289, 5.661, 19.288], [7.63, 9.106, 21.701], [2.376, 5.603, 21.686], [7.792, 0.445, 18.224], [-0.141, 2.103, 21.494], [6.005, 3.809, 19.721], [6.429, 0.374, 19.859], [-0.15, 5.607, 21.498], [2.383, 2.101, 21.693], [5.145, 3.859, 23.45], [7.348, 3.988, 17.391], [2.705, 0.35, 23.506], [5.21, 9.198, 19.387], [9.133, 0.262, 19.681], [6.374, 9.334, 17.717], [-0.067, 3.704, 16.044], [6.518, 0.355, 21.984], [1.129, 7.355, 19.782], [7.629, 5.605, 21.697], [5.144, 7.349, 23.446], [4.73, 1.982, 16.261], [6.515, 3.856, 21.978], [2.514, 0.3, 18.17], [3.851, 2.102, 23.082], [9.556, 3.574, 13.618], [5.105, 2.109, 21.5], [5.674, 5.617, 14.252], [-0.106, 7.355, 23.46], [5.105, 9.098, 21.493], [1.266, 3.852, 21.977], [1.267, 0.351, 21.979], [5.756, 0.631, 15.032], [0.554, 2.294, 11.73], [8.638, 4.608, 18.942], [0.214, 6.043, 14.787], [0.033, -0.005, 16.274], [0.933, 8.285, 12.7], [6.257, 1.806, 17.758], [7.66, 0.479, 13.736], [8.716, 5.626, 16.457], [5.897, 7.608, 12.575], [3.818, 2.738, 14.708], [3.974, 4.96, 15.164], [2.224, 7.821, 14.276], [3.073, 7.091, 16.006], [4.072, 0.668, 13.416], [0.835, 9.364, 14.91], [7.83, 7.589, 17.132], [4.705, 8.951, 15.876], [5.326, 3.92, 16.72]]}, "notes_on_the_results": {"known_limit": "Where our DFT code holds a lanthanide's 4f shell in the core, it uses pslibrary's PAW files with an added f projector. That projector was set by agreement with VASP, so a repeat in VASP isn't wholly independent. "}, "run_times": ["melt and quench of 2 cells with the learned potential PET-MAD, 64 runs (163 atoms): 2,876 to 5,284 s each on 4 vCPUs (AMD EPYC, Intel Xeon).", "r²SCAN relaxation in our DFT code, 128 runs (163 atoms): 132 to 1,214 s each on 16 vCPUs (AMD EPYC, Intel Xeon).", "HSE06 single point in our DFT code, 4 runs (163 atoms): 536 to 1,090 s each on 16 vCPUs (AMD EPYC, Intel Xeon)."]}